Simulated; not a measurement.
{"molecule": "InCl3(CO)", "what": "The cross section and rate for the ionisation of carbonyltrichloroindium by electrons, with its polarisability, in the gas", "formula": "CCl3InO", "ligands": {"CO": "carbonyl"}, "about": "Each species is calculated as one molecule in vacuum, in its lowest form found. Molecules are chosen to fill series, and some have never been made.", "series": ["The ions of MCl3(CO), in the gas", "The ions of In(CO)X3, in the gas", "The ions of InCl3L (L neutral), in the gas"], "method": {"structure": "The lowest form found of the neutral, a singlet, from starts that the learned potential OrbMol-v2 proposed. It was relaxed in ωB97X-D3(BJ), in PySCF.", "cross_section": "The binary-encounter-Bethe (BEB) model of Kim and Rudd (Phys. Rev. A 50, 3954), a formula with no fitted constant, on the binding and kinetic energies of Hartree–Fock orbitals from PySCF 2.15.1. Those are in def2-TZVP. The level with the largest share (55%) of the orbital that ωB97X-D3(BJ)'s ion lacks is moved to ωB97M-V's vertical ionisation energy, as is any that lies above that, and the others keep Hartree–Fock's energies, which are often too deep. The rates depend strongly on those levels, so they're rougher than the peak. It's the total over all the ions that a collision gives, but leaves out excitation followed by autoionisation. Orbitals of like energies are listed together. Atoms beyond Ne have that basis uncontracted, and SBKJC core potentials, after Huo and Kim (Chem. Phys. Lett. 319, 576). Ionisation from those cores is left out.", "on_G₀W₀'s_levels": "The same sum, on ωB97X-D3(BJ)'s orbitals in that basis, with their binding energies from PySCF's G₀W₀ (density-fitted, by analytic continuation), and with no level moved. Each estimates a band of the photoelectron spectrum, without spin–orbit coupling, though beyond about 20 eV a real band often breaks up into satellites. Levels that DFT puts deeper than 40 eV only keep DFT's energies, and are marked so. A level's make-up is Löwdin's, in the free atoms' orbitals.", "dipole_and_polarisability": "ωB97M-V without its VV10 term, in PySCF, with all electrons in x2c-TZVPPall and diffuse functions. The polarisability is the electronic part alone, from the dipole in small static fields."}, "checks_against_measurements": ["On 13 measured peak cross sections of main-group molecules (etchants, CO2 and halides of Si, Ga, Ge and Sn), BEB on Hartree–Fock's levels is off by a mean of 1.54 Å² (20.6%), and it misses the limits that were set beforehand (20% in values, 50% in their differences, and 85% of those with the right sign). Its mean signed error is -9.8%, and its largest is 3.71 Å². Its differences between related molecules are 38% off, and 10 of the 11 that are clearly not zero have the right sign. On those 13, BEB on G₀W₀'s levels is off by 22.7%, and misses the limits too. On 7 more (alcohols, oxides of nitrogen and C2H2), which are too few to judge, the two are off by 12.5% and 20.6%, or 16.1% and 19.5% with a rough value for SiMe4.", "The rates, and the cross sections away from the peak, aren't checked.", "On 240 measured photoelectron bands up to 20 eV, of 50 small closed-shell molecules with no metal (matched in order), G₀W₀ is off by a mean of 0.24 eV (1.6%) and at most 1.0 eV, which passes the limit of 3% that was set beforehand. On 58 measured first bands of closed shells, many with heavy atoms, G₀W₀ is off by a mean of 0.15 eV (1.3%) and at most 0.5 eV, which passes the limit of 3% that was set beforehand. Radicals' aren't checked.", "On 16 measured polarisabilities (of hydrides, halides, three metallocenes and OsO4), ωB97M-V is off by a mean of 0.31 Å³ (3.6%), which passes the limit of 6% that was set beforehand, as do its trends. It had no case like this one, so this counts as unchecked."], "vertical_ionisation_energy_eV": {"ωB97M-V": 11.58, "PBE0-D3(BJ)": 11.03, "r²SCAN-D4": 10.69, "B2GP-PLYP-D3(BJ)": 11.53, "CCSD(T)": 11.6}, "Hartree–Fock_orbitals_[binding_eV,kinetic_eV,electrons]": [[12.5, 26.3, 4, "moved to the ionisation energy"], [12.7, 23.7, 6], [13.0, 23.7, 2], [13.9, 23.3, 4], [15.5, 26.8, 2], [18.5, 37.8, 2], [19.2, 54.3, 4], [23.6, 72.4, 2], [28.3, 52.2, 4], [28.9, 50.2, 2], [30.1, 122.7, 4], [30.9, 84.6, 6], [43.3, 79.2, 2], [99.5, 89.6, 6], [146.7, 59.6, 2], [311.2, 436.2, 2], [564.2, 794.4, 2]], "BEB_cross_section_Å²": {"12 eV": 0.084, "15 eV": 1.65, "20 eV": 5.02, "30 eV": 9.69, "50 eV": 13.8, "70 eV": 14.8, "100 eV": 14.6, "200 eV": 11.8, "500 eV": 7.12, "1000 eV": 4.38}, "its_peak": {"eV": 78, "Å²": 14.9}, "BEB_rate_coefficient_for_Maxwellian_electrons_m³_per_s": {"kT = 2 eV": {"value": 2.1e-16, "with_the_methods'_highest_and_lowest_ionisation_energies": [2.1e-16, 2.8e-16]}, "kT = 3 eV": {"value": 2.2e-15, "with_the_methods'_highest_and_lowest_ionisation_energies": [2.2e-15, 2.6e-15]}, "kT = 5 eV": {"value": 1.7e-14, "with_the_methods'_highest_and_lowest_ionisation_energies": [1.7e-14, 1.9e-14]}, "kT = 10 eV": {"value": 9.6e-14, "with_the_methods'_highest_and_lowest_ionisation_energies": [9.6e-14, 1e-13]}}, "on_G₀W₀'s_levels": {"G₀W₀_levels_[binding_eV,kinetic_eV,electrons,make-up]": [[11.8, 26.9, 4, "98% Cl 3p"], [11.9, 24.1, 6, "99% Cl 3p"], [12.2, 24.6, 2, "89% Cl 3p"], [13.0, 23.8, 4, "88% Cl 3p"], [14.6, 30.6, 2, "53% Cl 3p"], [17.0, 36.0, 2, "25% C 2s, 24% C 2p"], [18.5, 55.8, 4, "70% O 2p, 27% C 2p"], [21.3, 72.7, 2, "60% O 2p, 21% O 2s"], [24.2, 65.2, 4, "50% Cl 3s, 43% In 4d"], [24.9, 69.0, 2, "47% In 4d, 44% Cl 3s"], [26.2, 121.1, 4, "99% In 4d"], [26.5, 67.9, 6, "54% In 4d, 39% Cl 3s"], [37.6, 80.4, 2, "57% O 2s"], [87.0, 89.8, 6, "100% In 4p", "DFT's"], [130.1, 60.4, 2, "99% In 4s", "DFT's"], [284.7, 435.4, 2, "99% C 1s", "DFT's"], [527.6, 793.7, 2, "100% O 1s", "DFT's"]], "BEB_cross_section_Å²": {"12 eV": 0.0873, "15 eV": 2.23, "20 eV": 5.92, "30 eV": 11.1, "50 eV": 15.5, "70 eV": 16.5, "100 eV": 16.1, "200 eV": 13.0, "500 eV": 7.79, "1000 eV": 4.78}, "its_peak": {"eV": 76, "Å²": 16.5}, "BEB_rate_coefficient_for_Maxwellian_electrons_m³_per_s": {"kT = 2 eV": 2.8e-16, "kT = 3 eV": 2.8e-15, "kT = 5 eV": 2e-14, "kT = 10 eV": 1.1e-13}, "agreement": "Its first level, at 11.75 eV, is 1% above ωB97M-V's vertical ionisation energy without its spin–orbit shift. Its peak is 11% above that on Hartree–Fock's levels, and its rate at kT = 3 eV is 25% above theirs."}, "in_ωB97M-V": {"dipole_moment_D": 2.54, "mean_polarisability_Å³": 13.3}, "atoms_in_ωB97X-D3(BJ)_Å": "In 0.000 0.000 0.000; Cl 1.253 -1.374 -1.351; Cl 0.259 2.279 -0.164; Cl -1.064 -0.887 1.835; C -2.094 -0.064 -1.508; O -3.002 -0.083 -2.160", "run_times": ["ωB97X-D3(BJ) relaxations of a neutral species, with its vibrations, and its single points in four functionals and with spin–orbit coupling, and its ions at that structure, its Hartree–Fock orbitals and its dipole in small fields, in PySCF (6 atoms): 434 s on 8 vCPUs (Intel Xeon).", "ωB97X-D3(BJ) single points of a neutral and its cation, with the neutral's Hartree–Fock orbitals and G0W0 levels, in PySCF (6 atoms): 112 s on 4 vCPUs (AMD EPYC)."]}